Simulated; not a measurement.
{"formula": "Bi2Se3", "space_group": "R-3m", "property": "point defect", "of": {"defect": "Pb on Bi's site"}, "method": {"name": "HSE06 supercell at one k-point, with the atoms relaxed from where r²SCAN+rVV10 left them after a search in PBEsol, and corrected for its size, with r²SCAN+rVV10's changes of energy in a larger supercell of 95 atoms", "program": "VASP 6.6.1, with our DFT code for the band gap and the permittivities, and pydefect 0.10.1 for the correction", "known_error": "Only two deep acceptors' levels were checked, which were 0.06 and 0.13 eV deeper than measured; those tests had no larger supercell and no relaxation in the hybrid."}, "notes": ["Charges from +1 to −1 were calculated, in a supercell of 50 atoms whose images lie 11.0 Å apart. There, at one mean-value k-point, away from Γ, VASP relaxed 13 defect structures with PBEsol, and then, with r²SCAN+rVV10, the best at each charge that the defect held. A relaxation stops, often at its first step in the second functional, once it is predicted to gain under 4 meV more in the first or 8 meV in the second, and that gain is counted. One that runs out of steps may have up to 50 meV left. The size correction (after Kumagai and Oba) uses a static permittivity of 14 to 81 by axis.", "Spin–orbit coupling is left out, and could move a level in the 6p shell of Pb by half an eV or more, though hardly one in its 6s shell.", "Only the nearest neighbours are listed, so longer bonds may be left out.", "A shallow level's depth isn't the hybrid's own, since the model takes its mass and permittivity from the study in r²SCAN.", "The remaining notes are on the crystal's structure and ground state.", "Without spin–orbit coupling, the gap in r²SCAN+rVV10 of a compound of Pb, Bi or Po can be far wider than the real one, as it is in PbTe and Bi₂Te₃.", "With spin–orbit coupling a gap in r²SCAN+rVV10 is usually too narrow, so it needn't be nearer the real one than the gap without."], "values": {"host_band_gap_eV": 0.79, "stable_charges": [0, -1], "transition_levels": [{"charges": "0/-1", "above_valence_band_eV": 0.0, "below_conduction_band_eV": 0.79, "kind": "shallow acceptor"}]}, "structure": {"cell": {"a": 4.144, "c": 29.345}, "sites": [["Bi", "6c", 0, 0, 0.3992], ["Se", "3a", 0, 0, 0], ["Se", "6c", 0, 0, 0.2145]], "relaxed_in": "r²SCAN+rVV10", "starting_structure": "a measured one from the Crystallography Open Database"}, "ground_state": {"method": "r²SCAN+rVV10", "program": "our DFT code", "energy_above_hull_meV_per_atom": 0, "magnetic_order": "none"}, "notes_on_the_results": {"notes": ["VASP then relaxed the perfect cell and three of the defect's structures in HSE06, on the same lattice but without dispersion forces. The perfect cell's atoms moved by up to 0.04 Å, which gained 0.06 eV, and the defect's structures were given the same moves beforehand. The valence-band top is the perfect cell's highest level, moved by r²SCAN's step from its k-point to the true top. The gap of 0.79 eV is HSE06's by our DFT code on r²SCAN's structure, less the 0.03 eV by which relaxing narrowed it at the cell's k-point. Spin–orbit coupling is left out, and may narrow that gap by up to about 1 eV.", "With r²SCAN+rVV10, VASP also relaxed the states that are stable or nearly so in a larger supercell, of 95 atoms whose images lie 14.3 Å apart, and corrected them likewise. That changed their energies by +0.03 eV at 0 and +0.03 eV at −1. HSE06 wasn't run in that cell, and its energies at those charges are given the same changes.", "As the Fermi level rises through the gap, the defect's charge goes from 0 to −1. (0/−1) is shallow: no deeper state of its hole was found, and a hydrogen-like model with a calculated band mass of 0.34 free-electron masses binds it by under 0.01 eV. No positive state was found to be stable in the gap (though the crossing (+1/−1) lies only 0.02 eV inside the valence band).", "Counting from the valence-band top, the study from r²SCAN+rVV10's energies, in HSE06's gap of 0.82 eV on r²SCAN's structure, has (0/−1) shallow, under 0.01 eV from the valence-band top by a hydrogen-like model.", "At a charge of −1, it has 6 Se at 2.96 to 3.17 Å, where Bi had 6 Se at 2.84 to 3.07 Å.", "The defect's own relaxation in HSE06 gained 0.05 eV at +1, 0.00 eV at 0 and 0.01 eV at −1."]}, "run_times": {"this_property": ["Our DFT code, r²SCAN single point, 2 runs (5 atoms): 5 s (100 k-points) and 8 s (338 k-points) on 4 vCPUs (AMD EPYC).", "Our DFT code, r²SCAN single point with band energies, 3 runs (5 atoms): from 4 s (121 k-points, bands at 4 k-points) to 13 s (200 k-points, bands at 104 k-points) on 4 vCPUs (AMD EPYC), summing to 25 s.", "Our DFT code, HSE06 single point with band energies (5 atoms, 121 k-points, bands at 4 k-points): 66 s on 16 vCPUs (AMD EPYC).", "Our DFT code, r²SCAN DFPT Γ-point phonons, permittivity and Born charges with their ground state (5 atoms, 338 k-points, further k-points of its own for the field's response): 59 s on 16 vCPUs (AMD EPYC).", "pydefect, finite-size charge corrections, 16 runs: 2 to 3 s each on 4 vCPUs, summing to 38 s.", "Its runs, timed or not, include those on the perfect crystal, and the semilocal search for the defect's structures."]}}